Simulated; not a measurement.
{"title": "HBr splitting its H–Br bond, from starts over W and NH, on bare tetragonal W₂N(001), of the β-Mo₂N type (after 1 HBr)", "sort": "an anion's further protonation", "process": "chemical etching, by neutral molecules or atoms in a vacuum, with no ions, light or solvent", "equation": "*NH + HBr(g) → Br (on 2 W) + *NH–H", "notation": "A star marks an atom that is bound to the rest of the solid, a dot a dangling bond, and (g) one molecule or atom in the gas. A cation is written with every halogen that touches it, shared ones included, and without its other anions, so that isn't its valence.", "surface": "bare tetragonal W₂N(001), of the β-Mo₂N type. The surface had already been through *W + *N + HBr(g) → *W–Br + *N–H. Each earlier step gave the lowest such product that a search found, whatever its barrier.", "molecules": ["HBr, hydrogen bromide"], "series": [{"series": "A molecule parts over two of the surface's atoms (the etchant: HBr; the proton's relay: none; the earlier steps: 1 × HBr on one anion; the atoms to which its halves are drawn: a cation and NH)", "what_changes": "the surface and its site", "here": "bare tetragonal W₂N(001), of the β-Mo₂N type; W and NH"}, {"series": "A molecule parts over two of the surface's atoms (the etchant: HX; the proton's relay: none; the surface: bare tetragonal W₂N(001), of the β-Mo₂N type; the earlier steps: 1 × HX on one N; the atoms to which its halves are drawn: W and NH)", "what_changes": "the halogen X", "here": "Br"}], "method": {"slab": "The slab was cut from the bulk crystal, with 4 atomic layers. The lowest 2 are held at the bulk's places. The best arrangements from annealing with the learned potential PET-MAD-S were at most 0.01 eV lower in DFT. For this record DFT relaxed all but the 48 held atoms of the slab's 98 (W₆₄N₃₂HBr), in a periodic cell of 12.10 by 12.10 Å at 90° (1.46 nm²) that is 22.5 Å high.", "dft": "Plane-wave PAW DFT, with a cutoff of 510 eV (around which the plane waves fade out), a 3×3 mesh of k-points centred on Γ, Gaussian smearing of 0.2 eV and a dipole correction. Each gas is one molecule in a box, at the same cutoff. Structures were converged on r²SCAN+rVV10's own forces, to 0.03 eV/Å unless a doubt says otherwise, by our optimiser, in which a learned potential only chooses the next point. Each energy is then a single point with a search for lower electronic states, magnetic ones included. The values in rev-vdW-DF2 and RPBE are such single points on r²SCAN+rVV10's structures, and not those methods' own minima or saddles. RPBE has no dispersion term, so can put a state that dispersion binds, as it does a large adsorbed molecule, far too high.", "search": "Paths were searched with the potential PET-MAD (PET-MAD-S 1.6, learned from r²SCAN without spin), with D3(BJ) added. From 7 choices of reacting atoms it relaxed 240 poses with the bonds half made, tried to climb from 48 of them to saddles, and drove the bonds from 78 other starts, and found 0 paths. The choices were of these sorts: over two bonded atoms; over two atoms that aren't bonded. 2 of the lowest paths were then tried in DFT. A path, or another reaction altogether, may exist. Beside those counts, a second search from 40 new starts, with another learned potential, offered DFT two further paths.", "zero_point_terms": "They are harmonic, from the vibrations of 12 atoms at and around the reacting bonds, with all the others held.", "warnings": "The optimiser's points go through the program's interface for dynamics, which can warn of a trajectory's energy whenever the search jumps to an unrelated structure. A real change of electronic state at a given structure shows against its single point, and is then listed as a doubt."}, "known_errors": ["This sort of step hasn't been checked against measurements. Where 17 saddles from the same search were set against experiments, mostly for small molecules on silicon and metals, r²SCAN+rVV10's energy from the gas was off by 0.38 eV on average (70% of their mean size), and too low in 16. In a related check of 14 measured bonds of H, O, Cl and I atoms to metals, r²SCAN+rVV10 overbound by a mean 12% (28% in the four with a halogen), where RPBE erred by 5%.", "In a random 44 steps with a whole barrier, a harder search from another seed moved that by a mean 0.04 eV (3%), and lowered no highest saddle by over 0.05 eV, but in two it found only a barrier 0.3 or 0.5 eV (5 or 48%) higher. Of eight with a partial or stray path, it lowered one by 1.05 eV (75% of those barriers' mean). Of 11 with no barrier, it gave a saddle in one. ", "Energies are electronic ones, extrapolated to no smearing, with no zero-point, thermal or entropy terms and no spin–orbit coupling. They hold for this slab and coverage, and the slab's size wasn't varied for this case.", "A surface that earlier steps prepared may not be in its lowest form. "], "doubts": ["This ordered crystal is a model of the cubic phase, whose N atoms are disordered.", "Some of these results are doubtful; see the notes after them."], "reacting_bonds": {"mechanism_searched": "The molecule's Br is drawn towards W, but may end elsewhere. Its H goes to NH.", "where_the_product's_search_began": "over two bonded atoms", "bonds_to_form": ["N81–H100"], "bonds_to_break": ["Br99–H100"], "pairs_that_the_search_drew_together": ["W77–Br99"], "bonds_free_to_break_or_stay": ["W77–N81"]}, "outcome": "No path for this step was found, so the barrier is unknown. The search ended thus: “A fragment took another site first.” The product is the lowest that a separate search with the potential found, relaxed by DFT.", "values": [{"quantity": "barrier", "definition": "No path was found.", "eV": null}, {"quantity": "reaction energy", "definition": "The energy of the surface after the step less that of the reactants apart. It's negative where the step releases energy.", "eV": {"r²SCAN+rVV10": -3.37, "rev-vdW-DF2": -2.85, "RPBE": -2.29}, "agreement": "The slab's 2 methods with dispersion agree on the sign, and span 0.52 eV, or 15% of r²SCAN+rVV10's value. RPBE, without dispersion, has the same sign as r²SCAN+rVV10.", "zero_point_term_to_add_eV": {"r²SCAN+rVV10": 0.21}}], "notes": ["In rev-vdW-DF2 the atoms' moments differ much from r²SCAN+rVV10's in the surface before the step and the surface after the step.", "In RPBE the atoms' moments differ much from r²SCAN+rVV10's in the surface before the step and the surface after the step."], "states": {"about": "All of these are r²SCAN+rVV10's, unless a key names another method. An atom's number is its place in the cell, and a bonded neighbour is any atom within about 1.3 times the sum of the covalent radii, which at a saddle can be a mere contact. Energies count from the surface before the step, with any arriving gas far away. Stiff vibrations are the harmonic ones above 1300 cm⁻¹, of the atoms around the reacting bonds alone. Atoms' moments are Hirshfeld's. Where a molecule has no bound empty level, its LUMO is a state of its box. A d band's centre is taken from 10 eV below the Fermi level to 5 eV above. The dipole is the whole cell's, and is positive where its positive end is on top.", "in_order": [{"state": "the surface before the step", "is": "a minimum", "lengths_Å": {"W77–N81": 2.36}, "stiff_vibrations_per_cm": [3324], "bonded_neighbours_Å": {"W77": "N86 2.20, N81 2.36, W69 2.64, W70 2.70, W56 2.76", "N81": "H98 1.03, W93 2.17, W94 2.17, W80 2.32, W77 2.36"}, "bader_charges_e": {"W77": 0.63, "N81": -1.44}, "moments_muB": {"cell": -0.05, "W77": 0.0, "N81": 0.0}, "work_function_eV": 3.92, "d_band_centres_from_the_fermi_level_eV": {"W77": -0.5}, "cell's_moment_by_method_muB": {"r²SCAN+rVV10": 0.0, "rev-vdW-DF2": 0.0, "RPBE": 0.0}, "dipole_e_Å": 0.4}, {"state": "the arriving gas", "is": "a molecule of HBr", "lengths_Å": {"Br99–H100": 1.42}, "stiff_vibrations_per_cm": [2637], "bonded_neighbours_Å": {"Br99": "H100 1.42", "H100": "Br99 1.42"}, "bader_charges_e": {"Br99": -0.13, "H100": 0.13}, "homo_lumo_gap_eV": {"r²SCAN+rVV10": 6.8}}, {"state": "the surface after the step", "is": "a minimum", "energy_eV": -3.37, "lengths_Å": {"N81–H100": 1.02, "Br99–H100": 2.4, "W77–Br99": 2.66, "W77–N81": 3.81}, "stiff_vibrations_per_cm": [1518, 3381, 3500], "bonded_neighbours_Å": {"W77": "N86 2.31, W69 2.61, W56 2.63, W70 2.71, W94 3.21, Br99 2.66", "N81": "H98 1.02, H100 1.02, W94 2.16, W80 2.17", "Br99": "W93 2.66, W77 2.66", "H100": "N81 1.02"}, "bader_charges_e": {"W77": 0.48, "N81": -1.32, "Br99": -0.59, "H100": 0.4, "sum over the atoms from the gas": -0.19}, "moments_muB": {"cell": -0.18, "W77": -0.01, "N81": 0.0, "Br99": 0.0, "H100": 0.0}, "work_function_eV": 3.95, "cell's_moment_by_method_muB": {"r²SCAN+rVV10": 0.2, "rev-vdW-DF2": 0.0, "RPBE": 0.0}, "dipole_e_Å": 0.37, "other_bonds_since_the_reactants": "W93–Br99 and W95–Br97 formed, and N81–W93 and W94–Br97 parted"}]}, "structures": {"about": "Positions in Å of the reacting groups and the atoms that hold them, with the vacuum along +z. The minima and saddles are r²SCAN+rVV10's. The slab is periodic in its plane, so two bonded atoms may be printed a cell apart.", "the surface before the step": "W56 12.11 0.00 10.10; W69 9.08 0.00 10.33; W70 12.11 3.03 10.34; W77 10.61 1.44 11.92; W80 13.55 -1.44 11.98; N81 12.07 -0.03 13.06; N86 9.12 3.00 12.32; W93 10.68 -1.40 12.11; W94 13.44 1.41 12.17; H98 12.05 0.00 14.08", "the surface after the step": "W56 12.11 -0.01 10.25; W69 9.03 -0.06 10.33; W70 12.15 3.05 10.35; W77 10.57 1.42 11.83; W80 13.60 -1.41 11.89; N81 13.66 -0.01 13.54; N86 8.99 3.00 12.40; W93 10.48 -1.70 12.08; W94 13.76 1.60 12.10; H98 14.48 -0.09 14.14; Br99 10.42 0.04 14.10; H100 12.82 -0.01 14.12"}, "notes_on_the_results": {"doubts": ["One of the potential's lowest adsorbed complexes reacted as DFT relaxed it, by this step or another, so there may be a way with no barrier."]}, "run_times": ["search for the lowest product with the learned potential PET-MAD and D3(BJ), 2 runs (98 to 100 atoms): 384 to 473 s each on 16 vCPUs (AMD EPYC).", "r²SCAN+rVV10 relaxation, with the learned potential PET-MAD choosing the steps (96 atoms): 339 s on 16 vCPUs (AMD EPYC 9755).", "r²SCAN+rVV10 single point, with a search for lower electronic states (96 atoms): 6,359 s on 16 vCPUs (Intel Xeon).", "r²SCAN+rVV10 relaxation of a molecule in the DFT code, with the learned potential PET-MAD choosing the steps (2 atoms): 11 s on 8 vCPUs (AMD EPYC).", "r²SCAN+rVV10 single point of a molecule in the DFT code, with a search for lower electronic states (2 atoms): 13 s on 8 vCPUs (AMD EPYC).", "r²SCAN+rVV10 relaxation, with the learned potential PET-MAD choosing the steps, 8 runs (98 to 100 atoms): 1,255 to 6,710 s each on 32 vCPUs (AMD EPYC, Intel Xeon, Intel Xeon 6975P-C).", "r²SCAN+rVV10 single point, with a search for lower electronic states, 8 runs (98 to 100 atoms): 1,786 to 7,050 s each on 32 vCPUs (AMD EPYC 9755, Intel Xeon, Intel Xeon 6975P-C).", "relaxations with the learned potential PET-MAD and D3(BJ) (98 atoms): 189 s on 8 vCPUs (AMD EPYC).", "search for the step's paths with the learned potential PET-MAD and D3(BJ), 2 runs (100 atoms): 5,616 to 9,022 s each on 16 vCPUs (AMD EPYC).", "starts for a second search with the learned potential PET-MAD and D3(BJ), 2 runs (100 atoms): 190 to 263 s each on 8 vCPUs (AMD EPYC, Intel Xeon).", "searches for saddles and their ends with a learned potential, and not DFT, 2 runs (100 atoms): 112 to 128 s each on one shared H100.", "single points on a second search's paths with the learned potential PET-MAD and D3(BJ), 2 runs (100 atoms): 125 to 163 s each on 4 vCPUs (AMD EPYC).", "r²SCAN+rVV10 search for saddles and their ends in the DFT code, with the learned potential PET-MAD choosing the steps, 2 runs (100 atoms): 21,588 to 21,866 s each on 32 vCPUs (AMD EPYC, Intel Xeon 6975P-C).", "rev-vdW-DF2 single point of a molecule in the DFT code, with a search for lower electronic states (2 atoms): 11 s on 8 vCPUs (AMD EPYC).", "RPBE single point of a molecule in the DFT code, with a search for lower electronic states (2 atoms): 6 s on 8 vCPUs (AMD EPYC).", "rev-vdW-DF2 single point, with a search for lower electronic states, 2 runs (98 to 100 atoms): 355 to 398 s each on 32 vCPUs (Intel Xeon 6975P-C).", "RPBE single point, with a search for lower electronic states, 2 runs (98 to 100 atoms): 577 to 681 s each on 32 vCPUs (AMD EPYC 9755, Intel Xeon 6975P-C).", "r²SCAN+rVV10 force constants by finite differences in the DFT code, 2 runs (98 to 100 atoms): 6,254 to 6,682 s each on 32 vCPUs (AMD EPYC 9755).", "r²SCAN+rVV10 force constants by finite differences in the DFT code (2 atoms): 19 s on 8 vCPUs (AMD EPYC)."]}